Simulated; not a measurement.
{"formula": "Ca2YMg3", "space_group": "P4/mmm", "property": "electric field gradients and quadrupole couplings", "method": {"name": "r²SCAN", "program": "dft", "known_error": "In our tests on 74 crystals, none a known magnet or with a U, 83 quadrupole couplings lay typically 10% from the measured ones, but small ones can be far off, and in four salts with nearly degenerate d orbitals Fe's Mössbauer splittings were mostly 1.6 to 3 times too large."}, "notes": ["The gradients are for atoms at rest. Vzz is the tensor's principal value of largest size. A coupling is the size of eQVzz/h, for the isotope's tabulated quadrupole moment Q (Stone, IAEA, INDC(NDS)-0833, 2021). A site's number counts its element's sites in the structure's order.", "The gradients are those of the magnetic state, whose order, uneven filling of the orbitals or slight distortion can give a site a gradient or an asymmetry that the structure's symmetry forbids. Where it makes a site's atoms differ, the largest is given. An NQR line leaves out the hyperfine field of that order, which would split it."], "caution": "Some of these results are doubtful; see the notes after them.", "values": {"sites": {"Ca": {"Vzz_1e21_V_per_m2": -0.5, "asymmetry": 0.0, "isotope": "43Ca", "quadrupole_coupling_size_MHz": 0.495, "highest_NQR_line_MHz": 0.106}, "Y": {"Vzz_1e21_V_per_m2": 2.56, "asymmetry": 0.0}, "Mg1": {"Vzz_1e21_V_per_m2": -0.25, "asymmetry": 0.0, "Vzz_axis": "along c", "isotope": "25Mg", "quadrupole_coupling_size_MHz": 1.18, "highest_NQR_line_MHz": 0.354}, "Mg2": {"Vzz_1e21_V_per_m2": 0.11, "asymmetry": 0.0, "Vzz_axis": "along c (towards a neighbouring Mg)", "isotope": "25Mg", "quadrupole_coupling_size_MHz": 0.526, "highest_NQR_line_MHz": 0.158}}}, "structure": {"cell": {"a": 3.886, "c": 11.934}, "sites": [["Ca", "2g", 0, 0, 0.3272], ["Y", "1a", 0, 0, 0], ["Mg", "1d", 0.5, 0.5, 0.5], ["Mg", "2h", 0.5, 0.5, 0.1556]], "relaxed_in": "r²SCAN", "starting_structure": "a calculated one from the Alexandria database"}, "ground_state": {"method": "r²SCAN", "program": "dft", "energy_above_hull_meV_per_atom": 15, "magnetic_order": "ferromagnetic", "kind_of_order_is_decided_in_this_method": false}, "notes_on_the_results": {"notes": ["At Mg2, a coarser mesh of k-points changes the gradient by 10%.", "At Ca and Y, a coarser mesh of k-points may change the gradient by up to a quarter, or by 0.04 × 10²¹ V/m² where it is small.", "The remaining notes are on the crystal's structure and ground state.", "The magnetic order is undecided, since the lowest states are too close to rank with confidence. DFT often gives a metal weak moments that the real one lacks, so this one's may not be real."]}, "run_times": {"this_property": ["r²SCAN single point with electric field gradients, 2 runs (6 atoms, spin-polarised): 20 s (1,024 k-points) and 33 s (2,250 k-points) on 16 vCPUs (AMD EPYC)."]}}